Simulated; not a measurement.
{"formula": "CsRbReS4", "space_group": "P2_1/m", "property": "relaxed structure and formation energy", "method": {"name": "r²SCAN+rVV10", "program": "dft"}, "notes": ["The values with spin–orbit coupling rest on a further run, with no atom moved and the spins started along c. All the others leave it out.", "The hull is built from a list of measured and predicted phases of these elements, in the same method. Most of those were relaxed by a learned potential and then loosely by DFT, which in a few left the potential's cell as it was.", "In our tests the cohesive energies of 22 transition metals missed by 0.4 eV per atom on average, and a compound carries its elements' errors in proportion.", "The states at the Fermi level are averaged over about 0.1 eV.", "A label such as S1 counts that element's sites, in the structure's order.", "The formation energy is relative to bcc Cs, bcc Rb, hcp Re and orthorhombic S₈.", "Our list of phases has no other structure of this formula, so none was compared.", "The magnetic orders were compared without spin–orbit coupling, which is strong on Re, and can change which is lowest.", "r²SCAN+rVV10 can give a metal moments that are too large, or that the real one lacks, and can choose the wrong order."], "structure": {"cell": {"a": 6.636, "b": 6.963, "c": 9.94, "beta": 110.92}, "sites": [["Cs", "2e", 0.1137, 0.25, 0.3855], ["Rb", "2e", 0.2912, 0.25, 0.9875], ["Re", "2e", 0.6546, 0.25, 0.7708], ["S", "2e", 0.8067, 0.25, 0.0063], ["S", "2e", 0.8988, 0.25, 0.6723], ["S", "4f", 0.4524, -0.0025, 0.7043]], "relaxed_in": "r²SCAN+rVV10", "before_relaxation": {"source": "a calculated one from the Alexandria database", "space_group": "P2_1/m", "cell": {"a": 7.022, "b": 7.149, "c": 10.235, "beta": 109.62}, "sites": [["Cs", "2e", 0.1582, 0.25, 0.4037], ["Rb", "2e", 0.287, 0.25, 0.9801], ["Re", "2e", 0.6723, 0.25, 0.7803], ["S", "2e", 0.813, 0.25, 0.0075], ["S", "2e", 0.9015, 0.25, 0.678], ["S", "4f", 0.4808, 0.0021, 0.7181]]}}, "values": {"formation_energy_eV_per_atom": -0.963, "energy_above_hull_meV_per_atom": 14, "cohesive_energy_eV_per_atom": 4.09, "band_gap_eV": 0.0, "states_at_fermi_level_per_eV_per_atom": 0.49, "unenhanced_sommerfeld_coefficient_mJ_per_K2_per_mol_of_atoms": 1.15, "density_g_per_cm3": 4.12, "volume_Å3_per_atom": 30.65, "magnetic_order": "ferromagnetic", "kind_of_order_is_decided_in_this_method": true, "net_moment_μB_per_formula_unit": 1.0, "formation_energy_with_spin_orbit_eV_per_atom": -0.954, "band_gap_with_spin_orbit_eV": 0.0, "states_at_fermi_level_with_spin_orbit_per_eV_per_atom": 0.49, "dimensions_of_bonding": 3, "is_polar": false, "nearest_neighbours_Å": {"Re–S": 2.17, "Rb–S": 3.28, "Cs–S": 3.52}, "neighbours": {"Cs": "10 S at 3.52 to 3.94 Å", "Rb": "9 S at 3.28 to 3.78 Å and 1 Re at 3.76 Å", "Re": "4 S (3 at 2.17 and 1 at 2.19 Å) [ReS₄ tetrahedron]", "S1": "1 Re at 2.19 Å, 4 Rb (1 at 3.29, 1 at 3.36 and 2 at 3.55 Å) and 1 Cs at 3.59 Å", "S2": "1 Re at 2.17 Å, 1 Rb at 3.28 Å and 3 Cs (2 at 3.52 and 1 at 3.61 Å)", "S3": "1 Re at 2.17 Å, 2 Rb at 3.40 and 3.78 Å and 3 Cs (1 at 3.62, 1 at 3.73 and 1 at 3.94 Å)"}, "lowest_mixture_of_other_formulas": [{"formula": "Rb2Re3S6", "space_group": "C2/c", "share_of_atoms": 0.393, "formation_energy_eV_per_atom": -0.939, "structure_is_from": "the Materials Project"}, {"formula": "CsRbS3", "space_group": "Cmc2_1", "share_of_atoms": 0.357, "formation_energy_eV_per_atom": -1.007, "structure_is_from": "our own calculations"}, {"formula": "Cs2ReS4", "space_group": "Pnma", "share_of_atoms": 0.25, "formation_energy_eV_per_atom": -0.995, "structure_is_from": "OQMD"}], "energy_above_that_mixture_meV_per_atom": 14}, "notes_on_the_results": {"notes": ["DFT reaches this structure both by itself and after a learned potential has taken the relaxation's first steps. No distortion of lower symmetry was looked for, except any that an order of spins or orbitals brings, so the crystal may be unstable against one."], "on_the_method": {"known_error": "On compounds with a large volume per atom in our tests, it missed measured formation enthalpies by 0.06 eV per atom and volumes by 1.7% on average. Its competing phases and elements may have used any of our builds. Put on one zero, their energies agreed within 0.13 meV per atom in nine of ten, but about one magnetic run in fifty ended in another state."}}, "run_times": {"relaxation_and_ground_state": ["The learned potential PET-MAD, first guess at the structure, which DFT may not use (14 atoms): 15 s on 4 vCPUs (AMD EPYC).", "r²SCAN+rVV10 single point, 2 runs (14 atoms, 24 k-points, spin-polarised): 33 to 40 s each on 4 vCPUs (Intel Xeon).", "r²SCAN+rVV10 single point, 18 runs: from 5 s (14 atoms, 72 k-points, light settings) to 60 s (28 atoms, 40 k-points, spin-polarised, light settings) on 16 vCPUs, summing to 6.1 min.", "r²SCAN+rVV10 relaxation, 3 runs (14 atoms, spin-polarised): from 5 s (36 k-points, 2 steps) to 26 s (90 k-points, 6 steps) on 16 vCPUs (AMD EPYC), summing to 42 s.", "r²SCAN+rVV10 single point with band energies, 3 runs (14 atoms, 224 k-points, spin-polarised): from 18 s (bands at 10 k-points) to 34 s (bands at 180 k-points) on 16 vCPUs (AMD EPYC), summing to 76 s.", "r²SCAN+rVV10 single point with density of states (14 atoms, 54 k-points, 432-point k-mesh for the density of states, spin-polarised): 16 s on 16 vCPUs (AMD EPYC).", "r²SCAN+rVV10+SOC single point with density of states (14 atoms, 54 k-points, 432-point k-mesh for the density of states): 56 s on 16 vCPUs (AMD EPYC).", "Together these used 2.6 vCPU-hours."]}}